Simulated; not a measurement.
{"formula": "Cs4La3NpS8", "space_group": "R-3m", "property": "effective masses", "method": {"name": "r²SCAN+rVV10 without spin–orbit coupling or phonons, as the bare bands' conductivity masses, averaged over each edge's carriers at 300 K", "program": "The DFT code and BoltzTraP2 26.3.1"}, "notes": ["A carrier's mass is the harmonic mean over directions.", "The distance to the next band is the least at one k-point, among the states within 0.1 eV of the edge.", "A density-of-states mass is that of one band with both spins which would hold as many carriers.", "Spin–orbit coupling splits a degenerate valence top, and can make the holes' density-of-states mass lighter.", "The moments are held in their order, which a real crystal may have lost at 300 K. Another order, even of nearly the same energy, can halve or double a heavy mass.", "The calculated cell is nearly 4 copies of a smaller one. That folds the bands, so the next band can be the same one, brought from another wavevector.", "In reality an actinide's 5f bands are much changed by spin–orbit coupling and by correlation, which are left out, so the figures for any edge that is made of them are only a rough guide.", "The remaining notes are on the crystal's structure and ground state.", "A partly filled 5f shell has several states in r²SCAN, and a calculation can end in one that is up to 0.1 eV per atom above the lowest, with another gap and another ranking of the magnetic orders.", "The ground state's moments on neptunium are the spins alone, without the orbital moments that spin–orbit coupling brings. The real moments on neptunium, and their order, may be quite different, or they may vanish.", "r²SCAN puts the filled 5f levels of neptunium too high and the empty ones too low, so the real gap may be much wider than r²SCAN's.", "With spin–orbit coupling a gap in r²SCAN+rVV10 is usually too narrow, so it needn't be nearer the real one than the gap without.", "r²SCAN+rVV10 can choose the wrong magnetic order, or give one to a crystal that really has none."], "caution": "Some of these results are doubtful; see the notes after them.", "values": {"electron_mass_mₑ": 0.6, "electron_masses_by_direction_mₑ": {"in the ab plane": 0.57, "along c": 0.68}, "electron_density_of_states_mass_mₑ": 0.46, "effective_density_of_conduction_states_at_300_K_per_cm3": 7.9e+18, "distance_to_the_next_conduction_band_of_its_spin_eV": 0.03, "distance_to_the_conduction_bottom_of_the_other_spin_eV": 0.11, "hole_mass_mₑ": 4.0, "hole_masses_by_direction_mₑ": {"in the ab plane": 2.8, "along c": 33}, "hole_density_of_states_mass_mₑ": 4.2, "effective_density_of_valence_states_at_300_K_per_cm3": 2.1e+20, "distance_to_the_next_valence_band_of_its_spin_eV": 0.0, "distance_to_the_valence_top_of_the_other_spin_eV": 1.72}, "structure": {"cell": {"a": 8.56, "c": 24.082}, "sites": [["Cs", "3a", 0, 0, 0], ["Cs", "9e", 0.5, 0, 0], ["La", "9d", 0.5, 0, 0.5], ["Np", "3b", 0, 0, 0.5], ["S", "6c", 0, 0, 0.2301], ["S", "18h", 0.1638, 0.8362, 0.5625]], "relaxed_in": "r²SCAN+rVV10", "starting_structure": "a calculated one from the Alexandria database"}, "ground_state": {"method": "r²SCAN+rVV10", "program": "dft", "energy_above_hull_meV_per_atom": 2, "magnetic_order": "ferromagnetic", "kind_of_order_is_decided_in_this_method": false}, "notes_on_the_results": {"notes": ["Two bands of one spin meet at the valence top, to within 5 meV.", "The gap of these bands, 0.98 eV, is well under HSE06's, 1.91, so their edges may be other states than the real ones, or have other shapes.", "The remaining notes are on the crystal's structure and ground state.", "The magnetic order is undecided, since the lowest states are too close to rank with confidence.", "The gap depends on the order: in r²SCAN+rVV10 and on the same k-points, another state, with opposed spins and no net moment, has a gap that is 0.08 eV wider."], "on_the_method": {"known_error": "We have no test on magnets or on bands as narrow as its holes', whose masses depend strongly on the functional, and whose real carriers often hop as small polarons."}}, "run_times": {"this_property": ["r²SCAN+rVV10 single point with band energies, 6 runs (16 atoms, 256 k-points, spin-polarised): from 70 s (bands at 201 k-points) to 5.8 min (bands at 320 k-points) on 16 vCPUs, summing to 18 min.", "BoltzTraP2, band interpolation and Boltzmann transport (16 atoms, 10 bands, 335 irreducible k-points): 7 s on 4 vCPUs (Intel Xeon).", "Together these used 4.7 vCPU-hours."]}}